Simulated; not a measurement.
{"material": "amorphous SiO₂/largely crystalline HfO₂ with an oxide layer of Cs, at 3.6×10¹⁴ cations/cm²", "family": "thinner and thicker dipole layers between amorphous silica and largely crystalline hafnia", "design": {"dopant": "Cs", "codopant": null, "share": 50, "cations": 4}, "added_cations_1e14_per_cm2": {"Cs": 3.63}, "method": "Learned potentials made this structure. NEP89 quenched the two films, and PET-MAD relaxed them, and then, with every mass set to 25 u, melted the middle of the stack at 5000 K, held it at 3200 K for 4.5 ps, cooled it to 1400 K in 9 ps and then to 100 K, and relaxed it. r²SCAN at 500 eV (PAW, Γ point, dipole correction) then relaxed it for up to 12 steps, towards 0.12 eV/Å. Atoms tagged 0 stayed where the potentials put them, and those tagged 2 moved as one body. The undoped stacks' and crystalline oxides' values were calculated beforehand in the DFT code, with the same PAW files. A threshold shift is the vacuum step of a blank, which is the same stack with a layer of HfO₂, less this stack's. The blank's layer has as many cations as this one. What HSE06 adds to the blank is taken from a blank with eight. No cell was tested for whether bonds still join the silica to the hafnia.", "check_against_measurements": "At this dose the method failed its check. With La, Al and Y, mean shifts from the blank were 0.165 V off, where predicting no shift gives 0.166, though the three came out in the measured order. From the stack with no layer, which wasn't the check's zero, they were 0.05 V off. The measured values were interpolated or scaled from other doses, and the other elements and quantities are unchecked at this one. No measured shift was compared for Cs.", "limits": "There is no silicon channel, gate metal or fixed charge, and the layer was put at the interface by hand. The potentials have no explicit long-range electrostatics. PET-MAD's energies favour large dipoles more than r²SCAN's do, so it probably exaggerates differences between layers. The slab's free faces can set its gap. The melt's height is fixed by an assumed volume for each oxide, which the added thickness mostly repeats.", "note": "This is one small glass. Its step scatters from glass to glass by 0.6 to 1.2 V, depending on the layer, so only the mean of many is a prediction. A state's shares are as the DFT code divides it among the atoms, and another division would give other shares.", "zero_of_the_shifts": "The blank only adds HfO₂ to HfO₂, which should shift nothing, yet its vacuum step lies 0.21 ± 0.05 V from that of the stack with no layer, for an unknown cause. So the zero of these shifts is unsure by about that much, and those from the blank were mostly more negative than the measured ones.", "threshold_shift_of_all_cells_V": {"mean": -1.535, "standard_error": 0.116, "cells": 126, "mean_from_the_stack_with_no_layer": -1.317}, "r2SCAN": {"vacuum_step_hafnia_less_silica_eV": 0.999, "slab_gap_eV": 2.72, "highest_filled_state_shares": {"O": 0.94, "Si": 0.0, "Hf": 0.05, "Cs": 0.01}, "lowest_empty_state_shares": {"O": 0.68, "Si": 0.3, "Hf": 0.0, "Cs": 0.01}, "threshold_shift_V": -2.509, "largest_force_left_eV_per_angstrom": 0.104, "dopants": {"Cs": {"effective_coordination_number": 4.7, "oxygen_bond_angstrom": 3.043, "share_of_its_oxygens_on_Si": 0.35, "share_of_its_oxygens_on_Hf": 0.71}}, "Si_O_Si_bridges": 47, "oxygens_on_one_Si": 2, "O_O_bonds": 0}, "structure_from_the_learned_potentials": {"cell_angstrom": [10.5, 10.5, 29.0], "elements": "O O O O O O Si O Si Si Si O O O O O Si Si Si O O O O O O Si Si Si O O O Si O O O O Si O O O O Si O O O O Si Si O O Si Si O O Si O O O O O Si Si Si Si O O O Si O O O Si O O Hf O O Hf O Hf O O O Hf O Hf O O O O Hf O Hf Hf Hf Hf O O O O O O Hf O O O Hf O Hf O O O O Hf O O Hf Hf O O O Hf O O Hf O Hf O O O Hf Hf O O O Hf Hf O O O O Hf O O Cs O Cs O Cs Cs", "tags": "101110011011010001010010011000100001011110010000100011110011111001010101211122122221221112212111211211222111121122221212211221122111221221112221111111", "positions_angstrom": [[7.684, 2.615, 9.979], [5.072, 6.774, 6.683], [5.774, 5.73, 9.932], [7.876, 4.386, 11.889], [0.774, 8.234, 12.188], [7.881, 7.636, 6.346], [1.552, 8.604, 6.688], [5.416, 8.346, 10.71], [4.225, 5.226, 9.954], [4.148, 9.952, 6.521], [7.87, 0.14, 11.734], [3.612, 6.167, 11.125], [2.979, 3.093, 6.59], [3.358, 1.826, 12.531], [3.766, 5.393, 8.413], [9.77, 1.144, 8.778], [4.413, 2.364, 6.822], [4.954, 9.768, 11.364], [8.202, 1.289, 9.181], [3.954, 3.697, 10.489], [1.189, 4.68, 8.172], [5.832, 3.13, 6.514], [1.29, 0.266, 12.424], [2.469, 7.542, 7.553], [9.342, 5.638, 5.625], [0.773, 6.665, 11.845], [2.817, 0.353, 13.075], [9.357, 4.074, 6.071], [6.7, 7.83, 8.537], [0.802, 9.751, 7.552], [1.041, 6.462, 10.239], [0.252, 5.694, 9.033], [4.373, 0.968, 5.973], [9.897, 6.681, 8.033], [2.63, 5.498, 6.09], [7.785, 6.908, 10.814], [3.447, 0.871, 8.975], [8.115, 1.676, 12.281], [0.497, 9.858, 10.136], [5.801, 2.751, 12.009], [9.791, 6.093, 12.232], [7.42, 2.819, 6.794], [1.883, 1.278, 8.792], [3.85, 4.293, 13.011], [0.444, 3.66, 5.983], [4.423, 2.023, 8.41], [1.805, 4.212, 6.715], [0.62, 0.262, 8.791], [6.365, 10.206, 12.159], [3.784, 10.035, 8.113], [9.432, 7.019, 6.492], [6.34, 7.835, 6.96], [3.824, 9.682, 12.523], [9.54, 4.967, 9.898], [6.393, 7.235, 10.004], [1.792, 5.924, 12.851], [8.34, 2.939, 5.385], [7.462, 1.465, 7.727], [4.244, 6.767, 13.727], [4.227, 0.375, 10.371], [4.213, 3.095, 11.999], [8.697, 5.583, 11.137], [3.436, 5.855, 12.728], [3.541, 6.37, 7.138], [8.438, 3.956, 7.469], [7.82, 0.028, 10.106], [2.795, 9.296, 5.816], [7.324, 2.912, 11.524], [5.598, 9.187, 6.396], [9.226, 9.869, 12.215], [0.24, 7.899, 5.949], [0.306, 9.69, 11.727], [7.795, 3.149, 21.596], [5.097, 5.135, 16.153], [4.268, 6.933, 15.788], [0.046, 8.721, 16.062], [7.794, 10.15, 21.597], [3.956, 1.396, 22.094], [0.583, 1.074, 16.333], [1.291, 6.645, 23.189], [7.838, 1.398, 23.554], [10.323, 6.647, 21.795], [10.322, 3.146, 21.797], [7.861, 3.304, 19.292], [2.585, 4.895, 23.565], [1.291, 3.145, 23.189], [1.082, 7.327, 18.552], [2.655, 0.265, 14.642], [8.774, 10.135, 17.859], [7.838, 4.897, 23.552], [6.545, 3.144, 23.183], [2.616, 7.982, 15.835], [9.208, 4.896, 22.081], [2.488, 3.196, 19.479], [5.0, 4.509, 18.025], [7.597, 10.019, 19.486], [0.145, 1.395, 23.61], [1.411, 4.833, 19.35], [6.51, 8.129, 19.42], [5.399, 1.394, 23.615], [3.342, 10.033, 17.683], [5.932, 10.437, 18.58], [1.291, 10.144, 23.19], [0.144, 4.896, 23.611], [2.545, 6.648, 21.608], [6.24, 2.916, 18.245], [2.555, 6.472, 19.47], [8.998, 4.913, 19.996], [1.763, 9.762, 16.261], [10.321, 10.145, 21.798], [0.875, 9.916, 18.338], [3.382, 3.342, 17.748], [5.069, 10.145, 21.802], [6.545, 6.644, 23.183], [2.586, 1.398, 23.566], [5.398, 8.394, 23.614], [4.944, 8.73, 18.278], [9.208, 1.396, 22.082], [3.67, 1.418, 20.008], [2.543, 3.15, 21.606], [7.796, 6.649, 21.596], [7.902, 6.585, 19.453], [9.154, 2.959, 17.811], [2.586, 8.397, 23.563], [3.958, 8.395, 22.092], [9.052, 8.433, 19.936], [10.026, 8.369, 17.943], [5.398, 4.895, 23.614], [7.837, 8.396, 23.551], [8.718, 6.879, 17.659], [2.473, 10.411, 19.492], [10.126, 1.223, 18.03], [0.144, 8.394, 23.611], [5.069, 3.145, 21.802], [6.601, 5.183, 19.119], [6.545, 10.144, 23.184], [9.209, 8.395, 22.081], [1.148, 1.659, 19.33], [5.522, 8.3, 16.388], [3.539, 8.528, 19.914], [5.07, 6.644, 21.8], [3.956, 4.895, 22.093], [2.543, 10.151, 21.607], [3.913, 4.808, 19.962], [0.048, 2.5, 14.032], [8.645, 1.365, 19.894], [0.462, 5.062, 16.719], [3.986, 6.658, 17.986], [8.026, 7.707, 14.8], [5.254, 1.367, 16.08]]}, "structure_after_r2SCAN": {"cell_angstrom": [10.5, 10.5, 29.0], "elements": "O O O O O O Si O Si Si Si O O O O O Si Si Si O O O O O O Si Si Si O O O Si O O O O Si O O O O Si O O O O Si Si O O Si Si O O Si O O O O O Si Si Si Si O O O Si O O O Si O O Hf O O Hf O Hf O O O Hf O Hf O O O O Hf O Hf Hf Hf Hf O O O O O O Hf O O O Hf O Hf O O O O Hf O O Hf Hf O O O Hf O O Hf O Hf O O O Hf Hf O O O Hf Hf O O O O Hf O O Cs O Cs O Cs Cs", "tags": "101110011011010001010010011000100001011110010000100011110011111001010101211122122221221112212111211211222111121122221212211221122111221221112221111111", "positions_angstrom": [[7.692, 2.624, 9.964], [5.072, 6.774, 6.683], [5.789, 5.782, 9.918], [7.902, 4.409, 11.866], [0.847, 8.258, 12.16], [7.881, 7.636, 6.346], [1.552, 8.604, 6.688], [5.44, 8.395, 10.733], [4.241, 5.295, 9.957], [4.148, 9.952, 6.521], [7.908, 0.16, 11.74], [3.62, 6.257, 11.095], [2.979, 3.093, 6.59], [3.332, 1.956, 12.365], [3.766, 5.393, 8.413], [9.77, 1.144, 8.778], [4.413, 2.364, 6.822], [4.973, 9.822, 11.402], [8.202, 1.289, 9.181], [3.998, 3.768, 10.457], [1.189, 4.68, 8.172], [5.832, 3.13, 6.514], [1.312, 0.324, 12.37], [2.469, 7.542, 7.553], [9.342, 5.638, 5.625], [0.797, 6.691, 11.826], [2.822, 0.526, 13.028], [9.357, 4.074, 6.071], [6.7, 7.83, 8.537], [0.802, 9.751, 7.552], [1.05, 6.479, 10.21], [0.252, 5.694, 9.033], [4.373, 0.968, 5.973], [9.897, 6.681, 8.033], [2.63, 5.498, 6.09], [7.808, 6.939, 10.803], [3.447, 0.871, 8.975], [8.159, 1.696, 12.265], [0.513, 9.849, 10.12], [5.834, 2.781, 11.989], [9.815, 6.13, 12.21], [7.42, 2.819, 6.794], [1.883, 1.278, 8.792], [3.975, 4.421, 12.979], [0.444, 3.66, 5.983], [4.423, 2.023, 8.41], [1.805, 4.212, 6.715], [0.62, 0.262, 8.791], [6.399, 10.247, 12.165], [3.784, 10.035, 8.113], [9.432, 7.019, 6.492], [6.34, 7.835, 6.96], [3.848, 9.825, 12.566], [9.544, 4.974, 9.889], [6.408, 7.282, 10.029], [1.805, 5.891, 12.797], [8.34, 2.939, 5.385], [7.462, 1.465, 7.727], [4.143, 6.999, 13.671], [4.243, 0.374, 10.348], [4.265, 3.199, 11.969], [8.714, 5.612, 11.135], [3.462, 5.964, 12.716], [3.541, 6.37, 7.138], [8.438, 3.956, 7.469], [7.828, 0.034, 10.104], [2.795, 9.296, 5.816], [7.363, 2.928, 11.524], [5.598, 9.187, 6.396], [9.26, 9.868, 12.182], [0.24, 7.899, 5.949], [0.344, 9.712, 11.724], [7.748, 3.815, 21.478], [5.18, 5.758, 16.078], [4.214, 7.505, 15.728], [-0.039, 9.308, 15.978], [7.747, 10.816, 21.478], [3.909, 2.061, 21.975], [0.582, 1.642, 16.224], [1.244, 7.31, 23.07], [7.791, 2.063, 23.435], [10.276, 7.312, 21.676], [10.275, 3.812, 21.678], [7.863, 3.954, 19.181], [2.538, 5.561, 23.446], [1.244, 3.81, 23.07], [1.083, 7.986, 18.37], [2.646, 0.702, 14.574], [8.722, 10.773, 17.741], [7.791, 5.563, 23.433], [6.498, 3.81, 23.065], [2.545, 8.525, 15.651], [9.161, 5.561, 21.962], [2.443, 3.855, 19.36], [4.994, 5.113, 17.935], [7.549, 10.675, 19.368], [0.098, 2.061, 23.491], [1.372, 5.495, 19.196], [6.463, 8.78, 19.287], [5.351, 2.06, 23.496], [3.285, 10.638, 17.57], [5.887, 11.077, 18.438], [1.244, 10.81, 23.071], [0.097, 5.562, 23.492], [2.497, 7.314, 21.489], [6.251, 3.552, 18.104], [2.512, 7.122, 19.354], [8.968, 5.574, 19.869], [1.706, 10.286, 16.21], [10.274, 10.81, 21.679], [0.808, 10.541, 18.279], [3.355, 3.982, 17.62], [5.022, 10.811, 21.683], [6.498, 7.31, 23.064], [2.538, 2.064, 23.447], [5.351, 9.06, 23.496], [4.905, 9.373, 18.158], [9.161, 2.061, 21.963], [3.626, 2.08, 19.877], [2.496, 3.815, 21.487], [7.748, 7.315, 21.478], [7.832, 7.22, 19.367], [9.152, 3.601, 17.687], [2.539, 9.063, 23.444], [3.91, 9.06, 21.973], [8.998, 9.083, 19.817], [9.961, 8.994, 17.874], [5.351, 5.56, 23.496], [7.79, 9.062, 23.432], [8.666, 7.494, 17.57], [2.436, 11.074, 19.388], [10.091, 1.848, 17.909], [0.097, 9.06, 23.492], [5.022, 3.811, 21.683], [6.546, 5.81, 19.061], [6.498, 10.81, 23.065], [9.162, 9.061, 21.962], [1.118, 2.319, 19.183], [5.446, 8.922, 16.24], [3.513, 9.177, 19.786], [5.022, 7.31, 21.681], [3.909, 5.56, 21.974], [2.496, 10.817, 21.488], [3.869, 5.468, 19.83], [0.333, 2.942, 13.889], [8.616, 2.017, 19.758], [0.408, 5.722, 16.555], [3.927, 7.294, 17.837], [7.938, 8.069, 14.866], [5.195, 2.011, 15.984]]}, "run_times": ["melt and quench of 2 cells with the learned potential PET-MAD, 64 runs (150 atoms): 2,106 to 4,467 s each on 4 vCPUs (AMD EPYC, Intel Xeon).", "r²SCAN relaxation, 127 runs (150 atoms): 109 to 1,030 s each on 16 vCPUs (AMD EPYC, Intel Xeon).", "HSE06 single point, 4 runs (150 atoms): 405 to 669 s each on 16 vCPUs (AMD EPYC, Intel Xeon)."]}